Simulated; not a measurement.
{"formula": "VPd4Cu", "space_group": "Pmmm", "property": "Bader charges", "method": {"name": "r²SCAN, with Bader's analysis of the density", "program": "our DFT code", "known_error": "In our tests on over 100 crystals, our DFT code's and VASP's mean charges of an element differed by 0.01 e in the median, and by about 0.3 e at most, in perchlorates, where our DFT code's match a calculation with all the electrons."}, "notes": ["Sites are numbered by element in the order of the structure's list, and are given only where an element's atoms differ by 0.05 e or more.", "A Bader charge is not an oxidation state: in a salt it's usually smaller, and in an alloy it also counts how the atoms share the space.", "Our own script averages the atoms' charges, and gives any maximum of the density on a bond between two like atoms of a non-metal or metalloid to those atoms.", "Electrons between the atoms, as in an electride, count as an atom's unless the density has a maximum there.", "The remaining notes are on the crystal's structure and ground state.", "r²SCAN can give a metal moments that are too large, or that the real one lacks, and can choose the wrong order."], "structure": {"cell": {"a": 2.74, "b": 3.813, "c": 8.132}, "sites": [["V", "1a", 0, 0, 0], ["Pd", "2q", 0, 0, 0.3362], ["Pd", "2t", 0.5, 0.5, 0.1639], ["Cu", "1h", 0.5, 0.5, 0.5]], "relaxed_in": "r²SCAN", "starting_structure": "a calculated one from the Alexandria database"}, "values": {"mean_charges_e": {"V": 1.17, "Pd": -0.36, "Cu": 0.26}, "charges_of_unlike_sites_e": {"Pd1": -0.25, "Pd2": -0.46}, "mean_basin_volumes_Å3": {"V": 10.2, "Pd": 15.8, "Cu": 11.5}}, "ground_state": {"method": "r²SCAN", "program": "our DFT code", "energy_above_hull_meV_per_atom": 32, "magnetic_order": "antiferromagnetic"}, "run_times": {"this_property": ["Our DFT code, r²SCAN single point with Bader charges (12 atoms, 768 k-points, spin-polarised): 51 s on 16 vCPUs (AMD EPYC)."]}}